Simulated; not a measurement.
{"property": "capture of carriers at a defect's level", "host": "monoclinic HfO₂", "formula": "HfO2", "space_group": "P2_1/c", "defect": "Lu on a site of Hf next to Nb on a site of Hf", "symbol": "Lu_Hf–Nb_Hf", "level": "(-1/-2)", "series": ["Capture at the levels of Lu_Hf–Nb_Hf in monoclinic HfO₂", "Capture at the (-1/-2) level of Lu_Hf in monoclinic HfO₂, alone and with a neighbouring defect", "Capture at the (-1/-2) level of Nb_Hf in monoclinic HfO₂, alone and with a neighbouring defect"], "method": "Every value is calculated by DFT, and not measured, in our plane-wave PAW DFT code. Each is under its method's name: the screened hybrid HSE06; DD-r²SCAN, which is r²SCAN with a share of 1/ε∞ = 0.22 of unscreened exact exchange; the middle-range hybrid HISS; or plain r²SCAN, whose gap is too narrow. The cell has 144 sites, on r²SCAN's lattice, with one mean-value k-point and smooth cutoffs centred on 510 eV (HSE06 and HISS) and 540 eV (DD-r²SCAN and r²SCAN). Each charge's start came from a search of many sites, shapes and spins in r²SCAN and HSE06, on an earlier build. HSE06 relaxed those starts. To find two states that a downhill path joins, one charge's structure is then given the other charge and relaxed. Each method relaxed both states at those spins, and followed each along the line through the minima, with closed shells kept unpolarised. Lower electronic states were searched for at both minima's structures, and not at the other points. The points take a looser SCF tolerance than the default, which moved a test's energy by under 0.2 meV. Where the carrier leaves its orbital on the defect, the difference of the two curves is extended as a straight line. Levels have Kumagai and Oba's correction (Phys. Rev. B 89, 195205), and count from that method's own band edges. The ions beyond the cell are added, as a second vibration that a point charge displaces, to the relaxation energies, Huang–Rhys factors, light, barriers and cross-sections. Cross-sections follow Alkauskas, Yan and Van de Walle (Phys. Rev. B 90, 075202), on each method's anharmonic curves. All take HSE06's electron–phonon coupling with the bands within 26 meV of the edge, uncorrected for the cell's charge, and a point charge's Sommerfeld factor at HSE06's harmonic mean mass. That analysis is by our own code. There is no spin–orbit coupling, dispersion term, vibrational entropy or narrowing of the gap by vibrations.", "lab_check": {"result": "This kind missed most of the marks that were set before it was compared with measurements. Only its levels passed. The figures are HSE06's, mostly for Si, Ge and GaN, and no gate oxide or silicon nitride was checked.", "levels": "Passed in HSE06 and DD-r²SCAN, and missed in the other two. 55 of 57 were found, and missed by 0.13 eV on average (10% of the gap), and by up to 0.67. DD-r²SCAN's missed by 0.13, HISS's by 0.18 and r²SCAN's by 0.28. Differences within a host missed by 0.14 eV, which is 90% of their mean size, though those over 0.2 eV had the right sign in 93% of pairs. The only three in oxides (Ga₂O₃ and ZnO) were all about 0.4 eV too shallow (34 to 71% of their depth). HSE06's gaps of GaN and AlN are 8% too narrow, and the other hybrids' 5 to 16% too wide. Oxides' gaps may be further off.", "relaxation_energies": "Missed. 20 were too large by 0.17 eV on average (53% of the measured mean), as an offset and not a factor, and the other hybrids' were larger still. In GaN about 0.07 eV of that comes from how the measured ones are defined. Changes within a host were good to 28%, and those over 0.1 eV had the right sign in 96% of pairs. Ten phonon energies were 37% too low, largely as they leave out the ions beyond the cell.", "light": "Missed. All 16 energies were too low, by 0.45 eV on average (17%; DD-r²SCAN's missed by 12% and HISS's by 11%) and by up to 1.3 in ZnO, though changes over 0.2 eV within a host all had the right sign. Ten widths in GaN were within 11% on average, but their order was unreliable.", "cross_sections": "Missed badly. 30 of 44 got a value. The 16 that release under three times their relaxation energy were off by a median factor of 10, and by up to 10⁵. The other 14 were off by a median factor of about 6,000, and by up to 10¹⁰ or more, nearly all too low, as were all 7 at attractive centres.", "barriers": "Missed. The cross-sections' own had a value for only 11, which missed by 0.02 eV on average, or as much as their size. Of the 16 classical barriers on the curves, 8 were under 0.1 eV, and the rest were 0.12 to 2.3 eV. So a high barrier or a small cross-section here doesn't show that the real capture is slow."}, "known_error": "A random sample, of 69 levels of 25 defects, was repeated in HSE06 in a cell about twice as large, at one k-point. In gaps over 2 eV the levels moved by 0.3% of the gap on average, the relaxation energies by 1.5% of their mean and the barriers by 5% of theirs. In narrower gaps those were 1.3%, 7% and 27%, the last mostly in a few cases. Cross-sections typically moved under twofold, but at worst by over 10⁵ (in Ge). By the later, fuller set of those repeats, about one in nine distances between the minima, and one in seven Huang–Rhys factors, moved by 10% or more. Searching 26 crossings in all coordinates changed their barriers by about 20% of their mean, and lowered 5 by over 0.1 eV. In a small cell, VASP's HSE06 repeated 172 sums of the two relaxation energies to 0.3% of their mean in the wider gaps, and to 0.5% in the narrower. In one more it ended in another electronic state, and was 55% higher. A barrier that rests on an extended curve is rough. Searching 61 defects again, with three times the random moves, found a lower state at 7 of their 183 stable charges (4%).", "definitions": "Q is the mass-weighted distance along the straight line from the higher charge's minimum (x = 0) to the lower's (x = 1). A charge's relaxation energy is its energy at the other's structure above its own minimum. Its phonon energy is from the cell's curvature along Q about that minimum, and its Huang–Rhys factor counts the phonons in its relaxation. A barrier on the curves is the least classical energy at which the two states meet, with the carrier at its band's edge. Tunnelling or a crossing off the line can make a real activation energy far lower, and a repulsive centre's field adds to it. Marcus's is (released − λ)²/4λ, for the mean relaxation energy λ, where the two are within twofold. A capture is inverted if it releases more than the final charge's relaxation energy. Light's energies are vertical ones, between the level and that band's edge. They're given where they lie in the gap and both charges keep the carrier on the defect, and don't show that it glows. A width is at half height, for a Gaussian. It takes one vibration along the line for all those in the cell, and so is narrower than they would give wherever soft and stiff ones both take part. A cross-section is for direct capture by many phonons alone, into one final structure, and is the coefficient over √(3kT/m), with the density-of-states mass. It leaves out capture through excited or hydrogen-like states, other vibrations, Auger capture and light, so a real one can be far larger. The carrier is taken to be in its band, though many oxides trap holes by themselves. A host's atom between the sites, with an empty site beside it, has sometimes just swung aside by about 1 Å, with its bonds whole. A small v is a vacancy.", "notes_with_values_in_HSE06_unless_they_name_another_method": ["In this host HSE06 traps a hole with no defect, about 0.11 eV from its band's edge. So a defect binds one only by as much as its level is deeper than that.", "Some of these results are doubtful; see the notes after them."], "band_gap_eV": {"HSE06": 5.72, "DD-r²SCAN": 6.58, "HISS": 6.58, "r²SCAN": 4.59}, "level_above_valence_band_eV": {"HSE06": 4.78, "DD-r²SCAN": 5.13, "HISS": 5.31, "r²SCAN": 4.0}, "distance_between_the_minima_u½Å": {"HSE06": 1.43, "DD-r²SCAN": 1.42, "HISS": 1.4, "r²SCAN": 1.39}, "longest_move_of_an_atom_Å": {"HSE06": 0.09, "DD-r²SCAN": 0.09, "HISS": 0.09, "r²SCAN": 0.08}, "part_of_each_relaxation_energy_from_ions_beyond_the_cell_eV": 0.28, "states": [{"charge": -1, "net_spin_μB": 1, "structure_in_HSE06": "One Nb lies on a 7-fold site of Hf, with 7 O at 2.01 to 2.26 Å. One Lu lies on a 7-fold site of Hf, with 7 O at 2.14 to 2.34 Å. Those two atoms are 3.29 Å apart.", "relaxation_energy_eV": {"HSE06": 0.91, "DD-r²SCAN": 0.95, "HISS": 1.0, "r²SCAN": 0.81}, "phonon_energy_meV": {"HSE06": 51, "DD-r²SCAN": 54, "HISS": 57, "r²SCAN": 48}, "Huang_Rhys_factor": {"HSE06": 16.0, "DD-r²SCAN": 16.0, "HISS": 16.0, "r²SCAN": 14.0}}, {"charge": -2, "net_spin_μB": 2, "structure_in_HSE06": "One Nb lies on a 7-fold site of Hf, with 7 O at 2.08 to 2.27 Å. One Lu lies on a 7-fold site of Hf, with 7 O at 2.13 to 2.36 Å. Those two atoms are 3.30 Å apart.", "relaxation_energy_eV": {"HSE06": 0.87, "DD-r²SCAN": 0.93, "HISS": 0.98, "r²SCAN": 0.74}, "phonon_energy_meV": {"HSE06": 49, "DD-r²SCAN": 51, "HISS": 54, "r²SCAN": 46}, "Huang_Rhys_factor": {"HSE06": 15.0, "DD-r²SCAN": 16.0, "HISS": 16.0, "r²SCAN": 13.0}}], "electron_capture": {"reaction": "Lu_Hf–Nb_Hf(-1) + e⁻ → Lu_Hf–Nb_Hf(-2)", "centre": "repulsive", "energy_released_eV": {"HSE06": 0.94, "DD-r²SCAN": 1.45, "HISS": 1.26, "r²SCAN": 0.59}, "barrier_on_the_curves_eV": {"HSE06": 0.0, "DD-r²SCAN": 0.08, "HISS": 0.02, "r²SCAN": 0.01}, "Marcus's_barrier_eV": {"HSE06": 0.0, "DD-r²SCAN": 0.07, "HISS": 0.02, "r²SCAN": 0.01}, "emitted_light_eV": {"HSE06": 0.08, "DD-r²SCAN": 0.53, "HISS": 0.29}, "absorbed_light_that_frees_the_carrier_eV": {"HSE06": 1.85, "DD-r²SCAN": 2.4, "HISS": 2.26, "r²SCAN": 1.4}, "direct_multiphonon_cross_section_at_300_K_cm²": {"HSE06": 2.3e-17, "DD-r²SCAN": 4.2e-18, "HISS": 1.4e-17, "r²SCAN": 1.7e-17}, "its_range_among_the_hybrids_in_decades": 0.7, "in_HSE06": {"coupling_eV_per_u½Å": 0.021, "coupling_taken_at": "Lu_Hf–Nb_Hf(-2)", "Sommerfeld_factor_at_300_K": 0.009, "coefficient_at_300_K_cm³_per_s": 2.2e-10, "cross_section_cm²": {"150 K": 6.2e-18, "450 K": 3.9e-17}, "its_activation_energy_near_300_K_eV": 0.04}}, "hole_capture": {"reaction": "Lu_Hf–Nb_Hf(-2) + h⁺ → Lu_Hf–Nb_Hf(-1)", "centre": "attractive", "energy_released_eV": {"HSE06": 4.78, "DD-r²SCAN": 5.13, "HISS": 5.31, "r²SCAN": 4.0}, "barrier_rests_on_an_extended_curve_in": "HSE06, DD-r²SCAN, HISS and r²SCAN", "barrier_on_the_curves_eV": {"HSE06": "over 2.5", "DD-r²SCAN": "over 2.5", "HISS": "over 2.5", "r²SCAN": "over 2.5"}, "Marcus's_barrier_eV": {"HSE06": "over 2.5", "DD-r²SCAN": "over 2.5", "HISS": "over 2.5", "r²SCAN": "over 2.5"}, "emitted_light_eV": {"HSE06": 3.87, "DD-r²SCAN": 4.18, "HISS": 4.31, "r²SCAN": 3.18}, "its_width_at_0_K_eV": {"HSE06": 0.55, "DD-r²SCAN": 0.57, "HISS": 0.59, "r²SCAN": 0.52}, "absorbed_light_that_frees_the_carrier_eV": {"HSE06": 5.64, "DD-r²SCAN": 6.05, "HISS": 6.29}, "doubts_on_the_cross_section": "In HSE06 the capture releases over three times its relaxation energy, where one vibration gives far too little, and other routes usually take over. An attractive centre often captures much faster through its hydrogen-like states.", "direct_multiphonon_cross_section_at_300_K_cm²": {"HSE06": "under 1e-24", "DD-r²SCAN": "under 1e-24", "HISS": "under 1e-24", "r²SCAN": "under 1e-24"}, "in_HSE06": {"coupling_eV_per_u½Å": 0.028, "coupling_taken_at": "Lu_Hf–Nb_Hf(-1)", "Sommerfeld_factor_at_300_K": 30.0}}, "agreement_between_methods": {"the_level_lies": {"in the gap's upper half": "HSE06, DD-r²SCAN, HISS and r²SCAN"}, "the_lower_barrier_on_the_curves_is": {"the electron's": "HSE06, DD-r²SCAN, HISS and r²SCAN"}, "the_electron's_capture_is": {"inverted": "HSE06, DD-r²SCAN and HISS", "not inverted": "r²SCAN"}, "the_hole's_capture_is": {"inverted": "HSE06, DD-r²SCAN, HISS and r²SCAN"}, "range_of_λ_among_the_hybrids_as_percent_of_its_mean": 11}, "atoms_in_HSE06": {"orbital_that_takes_the_carrier": "By Löwdin's projections at x = 0.5 and one k-point, which can make like atoms differ, it has 74% on Nb1 (mostly d), and 2% on the half of the atoms that is furthest from the defect.", "bonds_and_near_distances_that_change_most_Å_from_-1_to_-2": ["O2–Nb1 2.015 → 2.133", "O1–Nb1 2.005 → 2.084", "Hf2–O2 2.071 → 1.998", "O3–Nb1 2.016 → 2.084", "O5–Nb1 2.170 → 2.230", "Hf1–O2 2.125 → 2.066"], "columns": "atom | place at x = 0, in Å from the defect's middle | move to x = 1, in Å | moments at x = 0 and 1, in μB | Bader charges likewise", "nearest_atoms": ["Nb1 | 1.23 -0.22 1.07 | 0.06 0.02 -0.01 | 0.77 1.48 | 2.56 2.13", "Lu1 | -1.23 0.22 -1.07 | 0.01 -0.01 0.02 | 0.01 0.01 | 2.24 2.23", "O1 | 0.63 -0.83 -0.74 | -0.04 -0.06 -0.03 | 0.01 0.03 | -1.32 -1.34", "O2 | 0.06 -1.68 1.82 | -0.03 -0.06 0.01 | 0.02 0.05 | -1.33 -1.34", "O3 | -0.43 0.92 0.90 | -0.04 0.01 -0.01 | 0.03 0.03 | -1.32 -1.34", "O4 | -0.04 1.83 -1.83 | 0.01 -0.01 0.00 | 0.00 0.00 | -1.36 -1.37", "O5 | 1.86 1.28 2.51 | 0.03 0.05 0.06 | 0.02 0.04 | -1.39 -1.40", "O6 | 2.87 -1.32 0.11 | 0.07 -0.03 -0.05 | 0.02 0.04 | -1.39 -1.40", "O7 | 2.35 -1.22 2.71 | 0.06 -0.03 0.03 | 0.01 0.03 | -1.39 -1.41", "O8 | -1.93 -1.29 -2.55 | 0.00 -0.01 0.00 | 0.00 0.00 | -1.41 -1.42", "O9 | -2.85 1.40 -0.04 | -0.03 0.00 0.00 | 0.00 0.00 | -1.42 -1.42", "O10 | 2.32 1.36 -0.11 | 0.03 0.04 -0.01 | 0.01 0.03 | -1.40 -1.40", "O11 | -2.37 -1.37 0.15 | -0.01 -0.01 0.00 | 0.00 0.00 | -1.41 -1.41", "O12 | -2.41 1.32 -2.77 | 0.00 0.00 0.00 | 0.00 0.00 | -1.41 -1.42", "Hf1 | 0.80 -2.35 3.70 | -0.01 0.02 -0.03 | 0.01 0.02 | 2.77 2.76", "Hf2 | -1.67 -2.78 1.53 | 0.02 0.01 0.01 | 0.01 0.02 | 2.76 2.75"]}, "curves_in_HSE06": {"columns": "x | Q in u½Å | the cell's energy in eV above its own minimum, of Lu_Hf–Nb_Hf(-1) | of Lu_Hf–Nb_Hf(-2). Brackets mark a point that the curve leaves out, as one charge's electrons are changing their state there or before it, and a dash one that wasn't obtained.", "points": ["-1.95 | -2.78 | 2.583 | –", "-1.44 | -2.05 | 1.404 | –", "-0.95 | -1.36 | 0.606 | (1.839)", "-0.47 | -0.67 | 0.145 | 1.220", "0.00 | 0.00 | 0.000 | 0.582", "0.25 | 0.36 | 0.040 | 0.329", "0.50 | 0.71 | 0.158 | 0.147", "0.75 | 1.07 | 0.353 | 0.037", "1.00 | 1.43 | 0.621 | 0.000", "1.49 | 2.12 | 1.350 | 0.140", "2.01 | 2.87 | (2.415) | 0.598", "2.55 | 3.64 | – | 1.397", "3.12 | 4.46 | – | 2.596"]}, "host_crystal": {"primitive_cell_Å": ["5.1136 0.0000 -0.0068", "0.0000 5.1816 0.0000", "-0.8647 0.0000 5.2237"], "supercell_matrix": [[-1, 2, -1], [1, 2, 1], [2, -1, -1]], "nearest_image_Å": 12.4, "means_over_directions_in_r²SCAN": {"optical_permittivity": 4.55, "static_permittivity": 17.6, "mean_longitudinal_optical_phonon_meV": 83}, "masses_of_one_band_and_valley_in_HSE06": {"electron": {"density_of_states": 1.6, "harmonic_mean": 1.3}, "hole": {"density_of_states": 3.1, "harmonic_mean": 2.7}}}, "notes_on_the_results": {"notes_with_values_in_HSE06_unless_they_name_another_method": ["In the search for starts this pair at -2 lay above its separated parts at every Fermi level, so there it isn't bound, and would last only while they can't move."]}, "run_times": ["HSE06 relaxation and search for lower electronic states in our DFT code, 3 runs (144 atoms): 44 to 69 s each on one H100.", "HSE06 in our DFT code: both charges' relaxations, the points of both curves, and the searches for lower electronic states (144 atoms): 397 s on one H100.", "HSE06 relaxation of the perfect supercell, and band edges in the primitive cell, in our DFT code (144 atoms): 19 s on one H200.", "HSE06 electron–phonon couplings with the band edges in our DFT code (144 atoms): 245 s on one H100.", "DD-r²SCAN in our DFT code: both charges' relaxations, the points of both curves, and the searches for lower electronic states (144 atoms): 420 s on one H100.", "DD-r²SCAN relaxation of the perfect supercell, and band edges in the primitive cell, in our DFT code (144 atoms): 17 s on one H200.", "HISS in our DFT code: both charges' relaxations, the points of both curves, and the searches for lower electronic states (144 atoms): 477 s on one H100.", "HISS relaxation of the perfect supercell, and band edges in the primitive cell, in our DFT code (144 atoms): 49 s on one H200.", "r²SCAN in our DFT code: both charges' relaxations, the points of both curves, and the searches for lower electronic states (144 atoms): 1,881 s on 32 vCPUs (AMD EPYC 9755).", "r²SCAN relaxation of the perfect supercell, and band edges in the primitive cell, in our DFT code (144 atoms): 20 s on 32 vCPUs (AMD EPYC)."]}